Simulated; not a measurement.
{"formula": "Pb3Ga3Ge2SbO14", "space_group": "P321", "property": "Seebeck coefficient against doping and temperature", "of": {"carriers": "electrons"}, "method": {"name": "Boltzmann equation at a constant relaxation time, on r²SCAN's bands with spin–orbit coupling", "program": "The DFT code and BoltzTraP2 26.3.1", "known_error": "In our only tests with gaps over 1 eV in r²SCAN, on three oxides and TiCoSb, whose gaps reach 2.2 eV, it fell short of all 14 measured coefficients, typically by a third."}, "notes": ["BoltzTraP2 interpolated the bands from 54 k-points that symmetry leaves distinct, and misses further points near the edges by about 1 meV.", "Each mass is that of one parabolic band with as many electrons and the same conductivity or Seebeck coefficient.", "The values without an axis are for grains of all orientations side by side.", "While one sign of carrier conducts, the coefficient depends on how the relaxation time changes with energy, and not on its length. The second set of values has scattering in proportion to the density of states, which in doped crystals missed measurements by more, nearly always falling short, and sometimes had the wrong sign.", "The highest power factor is sought among the dopings of 10¹⁷ to 10²¹ per cm³ that give the coefficient the carriers' own sign, and leave the Fermi level within 0.5 eV of the gap.", "Doping only moves the Fermi level in the static crystal's bands, which is crude at 10²¹ per cm³. Phonon drag and polarons are left out, and whether the crystal can be so doped or so heated isn't calculated.", "The remaining notes are on the crystal's structure and ground state.", "The gap in r²SCAN is typically 20 to 30% too narrow, by our tests.", "With spin–orbit coupling a gap in r²SCAN is usually too narrow, so it needn't be nearer the real one than the gap without."], "caution": "Some of these results are doubtful; see the notes after them.", "structure": {"cell": {"a": 8.465, "c": 5.126}, "sites": [["Pb", "3e", 0.4207, 0, 0], ["Ga", "3f", 0.7523, 0, 0.5], ["Ge", "2d", "1/3", "2/3", 0.4758], ["Sb", "1a", 0, 0, 0], ["O", "2d", "1/3", "2/3", 0.8114], ["O", "6g", 0.0903, 0.2164, 0.7692], ["O", "6g", 0.1655, 0.7041, 0.3308]], "relaxed_in": "r²SCAN", "starting_structure": "a calculated one from the Materials Cloud three-dimensional crystals database, as copied in the data set Massive Atomic Diversity"}, "values": {"net_doping_per_cm3": [1e+18, 1e+19, 1e+20, 1e+21], "seebeck_coefficient_microvolt_per_K": {"300 K": [-419, -227, -76, null], "600 K": [-510, -314, -136, null], "900 K": [-564, -367, -181, -46]}, "seebeck_coefficient_with_scattering_by_density_of_states_microvolt_per_K": {"300 K": [-368, -182, -47, null], "600 K": [-458, -263, -93, null], "900 K": [-509, -312, -130, 0]}, "seebeck_coefficient_by_axis_microvolt_per_K": {"a": {"300 K": [-419, -227, -76, null], "600 K": [-509, -313, -136, null], "900 K": [-563, -366, -180, -43]}, "c": {"300 K": [-419, -227, -78, null], "600 K": [-511, -315, -138, null], "900 K": [-566, -369, -183, -51]}}, "conductivity_over_relaxation_time_1e18_per_ohm_m_s": {"300 K": [0.049, 0.49, 4.6, null], "600 K": [0.047, 0.47, 4.4, null], "900 K": [0.044, 0.44, 4.2, 29]}, "conductivity_over_relaxation_time_by_axis_1e18_per_ohm_m_s": {"a": {"300 K": [0.054, 0.53, 5.0, null], "600 K": [0.051, 0.51, 4.8, null], "900 K": [0.048, 0.48, 4.6, 31]}, "c": {"300 K": [0.04, 0.4, 3.8, null], "600 K": [0.038, 0.38, 3.7, null], "900 K": [0.036, 0.36, 3.5, 25]}}, "fermi_level_above_the_conduction_band_bottom_eV": {"300 K": [-0.06, 0.01, 0.13, null], "600 K": [-0.18, -0.05, 0.11, null], "900 K": [-0.32, -0.13, 0.08, 0.5]}, "conductivity_mass_in_electron_masses": {"300 K": [0.57, 0.58, 0.61, null], "600 K": [0.6, 0.61, 0.64, null], "900 K": [0.64, 0.64, 0.67, 0.96]}, "seebeck_mass_in_electron_masses": {"300 K": [0.56, 0.56, 0.57, null], "600 K": [0.57, 0.57, 0.58, null], "900 K": [0.57, 0.58, 0.58, 0.51]}, "highest_power_factor_over_relaxation_time_1e10_W_per_m_K2_s": {"300 K": 3.1, "600 K": 8.2, "900 K": 14}, "doping_at_that_power_factor_per_cm3": {"300 K": 4e+19, "600 K": 1e+20, "900 K": 2e+20}, "seebeck_coefficient_at_that_power_factor_microvolt_per_K": {"300 K": -134, "600 K": -136, "900 K": -143}, "gap_of_these_bands_eV": 2.86}, "ground_state": {"method": "r²SCAN", "program": "dft", "energy_above_hull_meV_per_atom": 0, "magnetic_order": "none"}, "notes_on_the_results": {"notes": ["The bands have a gap of 2.86 eV, against a gap of 3.09 eV without spin–orbit coupling.", "Within 0.3 eV of their bottom, the conduction bands have minima at A (one valley). Valleys with a barrier of under 15 meV between them count as one.", "A null Seebeck coefficient at one doping is where the Fermi level would lie over 0.5 eV beyond the gap, which wasn't calculated."]}, "run_times": {"this_property": ["r²SCAN+SOC single point with band energies, 2 runs (23 atoms, 36 k-points): 25 s (bands at 27 k-points) and 37 s (bands at 59 k-points) on 16 vCPUs (AMD EPYC).", "BoltzTraP2, band interpolation and Boltzmann transport (23 atoms, 18 bands, 54 irreducible k-points): 5 s on 4 vCPUs (Intel Xeon).", "BoltzTraP2, band interpolation and search for valleys (23 atoms, 18 bands, 54 irreducible k-points): 2 s on 4 vCPUs (Intel Xeon).", "Together these used 17 vCPU-minutes."]}}